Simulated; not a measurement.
{"formula": "Rh2Pt2Cu", "space_group": "C2/m", "property": "optical response and colour of a metal", "method": {"name": "r²SCAN", "program": "dft", "known_error": "In our tests on 21 metals, its reflectance near 633 nm missed the measured one by 4 percentage points in the median, but by 19 to 28 in copper, TiN and AuAl₂, and in an earlier test by 38 in VN."}, "notes": ["The spectrum is that of independent particles, without local fields or spin–orbit coupling. The free electrons' damping isn't calculated, but taken as 0.1 eV. The transitions between bands are smeared by 0.1 eV, and their lifetimes, which would smooth peaks and dips, are left out.", "A reflectance is a flat surface's at normal incidence, and the colour is that of its mirror reflection in daylight. They and ε are means over polarisations. The film is free-standing and has that mean ε, and the sunlight is AM1.5G. The sphere is far smaller than the wavelength, and a value for a range is a mean over photon energy.", "r²SCAN puts the filled d bands of Cu too high, so any transitions from them begin too low, in a true metal by some tenths of an eV.", "The lowest plasmon is taken as the first energy at which ε₁ rises through zero with an ε₂ under 2, or under 5 if that zero is sharp."], "values": {"unscreened_plasma_energy_of_free_electrons_eV": 3.99, "least_unscreened_plasma_energy_over_polarisations_eV": 3.91, "polarisation_of_plasmon_and_onset": "none, as they are those of the mean ε", "lowest_plasmon_eV": null, "interband_onset_eV": null, "reflectance_percent": {"450 nm": 73, "550 nm": 77, "633 nm": 78, "650 nm": 79}, "permittivity_at_633_nm": {"ε1": -28, "ε2": 30}, "interband_ε2": {"0.5 eV": 165, "0.75 eV": 127, "1 eV": 120, "1.25 eV": 95, "1.5 eV": 59, "2 eV": 29, "3 eV": 14, "5 eV": 4.9}, "plasmonic_quality_−ε1/ε2_at_633_nm": 0.94, "colour_CIELAB": {"L*": 90, "a*": 0, "b*": 3, "C*": 3}, "sunlight_absorbed_by_an_opaque_piece_percent": 22, "daylight_through_a_10_nm_film_percent": 13, "width_of_hyperbolic_range_eV": 0.0, "absorption_of_a_small_sphere_in_water_um2_per_um3": {"400 to 700 nm": 9.0, "700 to 1350 nm": 1.6}, "mean_interband_ε2_from_800_to_2500_nm": 111}, "structure": {"cell": {"a": 8.511, "b": 3.83, "c": 6.027, "beta": 134.66}, "sites": [["Rh", "4i", 0.1954, 0, 0.588], ["Pt", "4i", 0.3981, 0, 0.1935], ["Cu", "2a", 0, 0, 0]], "relaxed_in": "r²SCAN", "starting_structure": "a calculated one from the Alexandria database"}, "ground_state": {"method": "r²SCAN", "program": "dft", "energy_above_hull_meV_per_atom": 46, "magnetic_order": "none"}, "notes_on_the_results": {"notes": ["The free electrons' plasma energy is 3.99 eV (4.1 at 55° from c, 4.0 along b and 3.9 at 10° from a). The mean ε₁ first rises through zero at 0.42 eV, but with an ε₂ of 198 that is too damped to count as a plasmon. The mean ε has no plasmon up to 24 eV.", "The mean ε₂ of the transitions between bands is already over 1 at 0.3 eV, the lowest energy that is looked at, so no onset is given.", "At 633 nm, depending on the polarisation, the reflectance runs from 76 to 80%, a contrast of 4 points.", "The absorption of a small sphere of it in water has no strong, clear peak between 0.5 and 5 eV, but rises to 109 μm² per μm³ by 5 eV. The sphere's plasmon needs ε₁ near −3.5 and a small ε₂.", "From 0.33 eV to 1.16 eV, ε₁ is negative for one polarisation and positive for another. But to count as hyperbolic it has to be larger in size than ε₂ in both, and no such range is 0.05 eV wide. Within that stretch it comes nearest at 0.92 eV, where ε is −30 + 137i nearly perpendicular to the ab plane and 27 + 115i at 4° from a."]}, "run_times": {"this_property": ["r²SCAN single point with independent-particle optics (5 atoms, 864 k-points, 432-point k-mesh for the optics, 89 bands, k·p interpolation between the k-points): 2.7 min on 4 vCPUs (Intel Xeon)."]}}